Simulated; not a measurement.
{"formula": "CsPuI6", "space_group": "P-1", "property": "relaxed structure and formation energy", "method": {"name": "r²SCAN+U (U = 1 eV on Pu)", "program": "dft", "known_error": "On 18 oxides and halides of Np and Pu in our tests, each left out of the fit of its elements' energies, it missed measured formation enthalpies by 0.04 eV per atom on average, but, partly against estimated enthalpies, it put some halides 0.05 to 0.27 too low."}, "notes": ["A learned potential took the relaxation's first steps, and DFT finished it. No distortion of lower symmetry was looked for, except any that an order of spins or orbitals brings, so the crystal may be unstable against one.", "The values with spin–orbit coupling rest on a further run, with no atom moved and the spins started along c. All the others leave it out.", "The hull is built from a list of measured and predicted phases of these elements, in the same method. Most of those were relaxed by a learned potential and then loosely by DFT, which in a few left the potential's cell as it was.", "The energies of the metals with a U, and of O₂, F₂ and Cl₂, each have a shift that is fitted to measured formation enthalpies.", "The density takes Pu's mass number as 244.", "A label such as I1 counts that element's sites, in the structure's order.", "The formation energy is relative to bcc Cs, Pu's fitted energy and solid I₂.", "Our list of phases has no other structure of this formula, so none was compared.", "The moments on plutonium are the spins alone, without the orbital moment, which opposes the spin and is usually as large or larger. The real moments on plutonium, and their order, may be quite different, or they may vanish.", "Plutonium has no stable isotope, so this crystal is radioactive.", "Its gap is called direct or indirect in the zone of the magnetic cell, which is twice as large as the crystal's primitive cell and folds its bands.", "The formation energy isn't corrected for spin–orbit coupling.", "In our tests on NpO₂ and PuO₂, the gap in r²SCAN+U was 0.9 to 1.4 eV too narrow (against the measured gaps in McCleskey et al., J. Appl. Phys. 113, 013515, 2013).", "r²SCAN+U can choose the wrong magnetic order, or give one to a crystal that really has none."], "caution": "Some of these results are doubtful; see the notes after them.", "structure": {"cell": {"a": 7.009, "b": 7.446, "c": 7.829, "alpha": 100.39, "beta": 96.12, "gamma": 99.78}, "sites": [["Cs", "1a", 0, 0, 0], ["Pu", "1h", 0.5, 0.5, 0.5], ["I", "2i", 0.1843, 0.2492, 0.6239], ["I", "2i", 0.2168, 0.5587, 0.2068], ["I", "2i", 0.4335, 0.8244, 0.7562]], "relaxed_in": "r²SCAN+U (U = 1 eV on Pu)", "before_relaxation": {"source": "a calculated one from the Alexandria database", "space_group": "R-3m", "cell": {"a": 11.505, "c": 10.484}, "sites": [["Cs", "3a", 0, 0, 0], ["Pu", "3b", 0, 0, 0.5], ["I", "18h", 0.1205, 0.8795, 0.6639]]}}, "values": {"formation_energy_eV_per_atom": -1.082, "energy_above_hull_meV_per_atom": 142, "band_gap_eV": 0.06, "gap_is_direct": false, "least_direct_gap_eV": 0.07, "density_g_per_cm3": 4.82, "volume_Å3_per_atom": 49.0, "magnetic_order": "antiferromagnetic", "kind_of_order_is_decided_in_this_method": true, "net_moment_μB_per_formula_unit": 0.0, "band_gap_with_spin_orbit_eV": 0.0, "dimensions_of_bonding": 3, "is_polar": false, "nearest_neighbours_Å": {"Pu–I": 2.98, "Cs–I": 3.97}, "neighbours": {"Cs": "10 I at 3.97 to 4.34 Å [2 more I at 4.85 Å]", "Pu": "6 I (2 at 2.98 and 4 at 3.01 Å) [PuI₆ octahedron, angles 86 to 94°]", "I1": "1 Pu at 3.01 Å and 1 Cs at 3.97 Å", "I2": "1 Pu at 3.01 Å and 2 Cs at 4.14 and 4.34 Å", "I3": "1 Pu at 2.98 Å and 2 Cs at 4.03 and 4.10 Å"}, "lowest_mixture_of_other_formulas": [{"formula": "CsI3", "space_group": "Pnma", "share_of_atoms": 0.5, "formation_energy_eV_per_atom": -0.958, "structure_is_from": "the Materials Project"}, {"formula": "PuI3", "space_group": "R-3", "share_of_atoms": 0.5, "formation_energy_eV_per_atom": -1.49, "structure_is_from": "Alexandria"}], "energy_above_that_mixture_meV_per_atom": 142}, "notes_on_the_results": {"notes": ["The crystal's relaxation began in space group R-3m with 8 atoms in the primitive cell, and didn't keep that symmetry.", "Occupations of the f shells' natural orbitals, out of 1 for each spin, with U = 1 eV on Pu: Pu, majority 0.99 × 3, 0.98, 0.46, 0.27, 0.10 and minority 0.08 × 2, 0.06, 0.02 × 3, 0.00. These 5f orbitals are found without spin–orbit coupling, which would mix them, so the real states are combinations of them.", "The electrons with a U may settle in several states, and this is the lowest that a search found in this cell. The orbitals with a U have less symmetry than the starting structure, and the atoms were free to follow. An order of f orbitals can distort a crystal far more here than it really does.", "With spin–orbit coupling any gap is at most 0.04 eV."]}, "run_times": {"relaxation_and_ground_state": ["The learned potential PET-OMat, first guess at the structure, which DFT may not use (8 atoms): 8 s on 4 vCPUs (AMD EPYC).", "r²SCAN+U single point, 12 runs (spin-polarised): from 26 s (16 atoms, 9 k-points, light settings) to 2.4 min (8 atoms, 4×4×4 k-mesh, light settings) on 4 vCPUs, summing to 17 min.", "r²SCAN+U single point, 7 runs (spin-polarised, light settings): from 35 s (16 atoms, 24 k-points) to 2.5 min (32 atoms, 16 k-points) on 16 vCPUs (Intel Xeon), summing to 9.4 min.", "r²SCAN+U search for the lowest filling of the orbitals, 4 runs (spin-polarised, light settings): from 36 s (16 atoms, 4 k-points) to 10 min (8 atoms, 2×2×2 k-mesh) on 4 vCPUs, summing to 14 min.", "r²SCAN+U relaxation, 8 runs (spin-polarised): from 8.7 min (8 atoms, 240 k-points, 8 steps) to 50 min (16 atoms, 60 k-points, 25 steps) on 16 vCPUs, summing to 3.1 h.", "r²SCAN+U single point with band energies, 4 runs (16 atoms, spin-polarised): from 50 s (40 k-points, bands at 10 k-points) to 8.1 min (144 k-points, bands at 193 k-points) on 16 vCPUs, summing to 18 min.", "r²SCAN+U+SOC single point with band energies (16 atoms, 40 k-points, bands at 10 k-points): 21 min on 16 vCPUs (Intel Xeon).", "Together these used 64 vCPU-hours."]}}